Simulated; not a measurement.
{"formula": "ScVP", "space_group": "P4/nmm", "property": "surface energy and work function", "of": {"face": "(1 0 0)", "termination": "ScVP, with ScVP at 1.81 Å beneath it as cut"}, "method": {"name": "r²SCAN on a slab", "program": "dft", "known_error": "In our r²SCAN tests, work functions were 0.2 eV too low on average and up to 0.7 (37 faces of 16 crystals), and five elements' mean surface energies within 21% of measurement; compounds' are untested."}, "notes": ["The surface stress is rough: in our test on one face of a metal, it went from 0.8 to 1.9 N/m with the mesh and the thickness.", "The slab is bare and stoichiometric. A learned potential (PET-OMat) chose its cut and starting positions, from which r²SCAN relaxed it. A reconstruction may have been missed, and no other thickness was tried."], "caution": "The crystal's structure or ground state is in some doubt; see the notes after the results.", "structure": {"origin_choice": 2, "cell": {"a": 3.618, "c": 6.997}, "sites": [["Sc", "2c", 0.25, 0.25, 0.3585], ["V", "2a", 0.75, 0.25, 0], ["P", "2c", 0.25, 0.25, 0.7558]], "relaxed_in": "r²SCAN", "starting_structure": "a calculated one from the Alexandria database", "slab": {"atoms": 24, "thickness_A": 14.5, "surface_cell": {"a": 3.62, "b": 7.0, "gamma": 90.0}}}, "values": {"surface_energy_J_per_m2": 2.12, "work_function_eV": 3.79, "tensile_surface_stress_averaged_over_directions_N_per_m": 2.1, "outer_atoms_move_out_from_slab_middle_A": {"Sc": 0.01, "V": -0.12, "P": -0.02}}, "ground_state": {"method": "r²SCAN", "program": "dft", "energy_above_hull_meV_per_atom": 0, "magnetic_order": "none"}, "notes_on_the_results": {"notes": ["The cut breaks 15.8 Sc–P (2.68 Å), 15.8 Sc–Sc (3.24 to 3.62 Å), 7.9 Sc–V (3.09 Å), 7.9 V–P (2.49 Å) and 7.9 V–V (2.56 Å) bonds per nm², for the two new faces together.", "The remaining notes are on the crystal's structure and ground state.", "Learned potentials relaxed some other structures of this formula and put them higher, and DFT didn't calculate them, so one may still be lower."]}, "run_times": {"this_property": ["The learned potential PET-OMat, first guess at the structure, which DFT may not use (6 atoms): 8 s on 4 vCPUs (Intel Xeon).", "The learned potential PET-OMat, screening and relaxations of candidate slabs, 3 runs (at most 112 atoms): from 41 s (1 face) to 1.9 min (12 faces) on 16 vCPUs (AMD EPYC), summing to 3.3 min.", "r²SCAN relaxation in a fixed cell, 4 runs (cell with vacuum): from 14 s (12 atoms, 100 k-points, 5 steps) to 2.6 min (60 atoms, 30 k-points, 6 steps) on 16 vCPUs (AMD EPYC), summing to 4.1 min.", "r²SCAN single point, 4 runs: from 14 s (6 atoms, 2,250 k-points) to 31 s (6 atoms, 2,205 k-points) on 4 vCPUs (AMD EPYC), summing to 90 s.", "r²SCAN single point, 4 runs: from 23 s (24 atoms, 120 k-points, cell with vacuum) to 2.3 min (60 atoms, 60 k-points, cell with vacuum) on 16 vCPUs (AMD EPYC), summing to 4.0 min.", "Together these used 3.2 vCPU-hours.", "These runs were for 4 cuts of its faces together."]}}